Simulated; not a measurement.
{"formula": "Bi3Sb2Te2", "space_group": "C2/m", "property": "orbital make-up of the electronic states", "method": {"name": "r²SCAN+rVV10, with Löwdin's projections of the states", "program": "our DFT code", "known_error": "In our tests on 61 crystals, our DFT code and VASP agreed within 0.05 eV on a centre and 1 point on a share nine times in ten, but another choice of orbitals often changes a share by 10 to 60% of itself, and typically moves a centre by 0.1 eV, or by 0.3 for an early metal's d and 0.7 for a metal's p."}, "notes": ["Our DFT code projects the states on free atoms' orbitals, made orthogonal by Löwdin's method, and our own script averages over energy, so counts and shares are approximate.", "A shell's centre is the mean energy of the middle 80% of its filled states, over all its element's atoms, and its marks are the means around their 10% and 90% points. Its count includes its share of the bonds, so a formally empty shell has one too.", "Energies are from the Fermi level, and states are counted down to −17 eV. A shell may have gaps between its marks, so its centre is a mean and needn't be a level. Weight in a distant band can pull a mark far out, and the centre too.", "Densities of states are of both spins, and are converged to about 5%, except beside narrow peaks and in dips. Those at the Fermi level are averaged over about 0.1 eV, so beside a steep edge they take in its tail.", "The rest of the states lies in shells that aren't named, such as most elements' outer s, or in no orbital, as between the atoms.", "These states are calculated without spin–orbit coupling, which would split Bi 6p, Sb 5p and Te 5p."], "structure": {"cell": {"a": 15.59, "b": 4.449, "c": 7.494, "beta": 110.45}, "sites": [["Bi", "2a", 0, 0, 0], ["Bi", "4i", 0.3013, 0, 0.334], ["Sb", "4i", 0.0805, 0, 0.4476], ["Te", "4i", 0.3555, 0, 0.9791]], "relaxed_in": "r²SCAN+rVV10", "starting_structure": "a calculated one from the Alexandria database"}, "values": {"filled_shells": {"Bi 6s": {"electrons_per_atom": 1.9, "centre_eV": -11.38, "lower_mark_eV": -13.1, "upper_mark_eV": -5.5}, "Bi 6p": {"electrons_per_atom": 2.8, "centre_eV": null, "lower_mark_eV": null, "upper_mark_eV": -1.5}, "Sb 5s": {"electrons_per_atom": 1.7, "centre_eV": -9.54, "lower_mark_eV": -12.2, "upper_mark_eV": -5.8}, "Sb 5p": {"electrons_per_atom": 3.3, "centre_eV": -3.03, "lower_mark_eV": null, "upper_mark_eV": -1.1}, "Te 5s": {"electrons_per_atom": 1.9, "centre_eV": -11.39, "lower_mark_eV": -13.1, "upper_mark_eV": -8.2}, "Te 5p": {"electrons_per_atom": 4.4, "centre_eV": -2.9, "lower_mark_eV": -5.4, "upper_mark_eV": -1.2}}, "states_at_the_fermi_level_per_eV_per_atom": 0.25, "mean_states_per_eV_per_atom_in_ranges_from_the_fermi_level": {"−1.5 to 0 eV": 0.37, "−0.3 to 0 eV": 0.23, "0 to 0.3 eV": 0.33, "0 to 1.5 eV": 0.54}, "shares_at_the_fermi_level_percent": {"Bi 6p": 42, "Te 5p": 23, "Sb 5p": 20, "Sb 5s": 6, "Bi 6s": 3, "Te 5s": 2, "the rest": 4}, "states_at_the_fermi_level_per_eV_per_atom_of_its_element": {"Bi 6s": 0.019, "Bi 6p": 0.25, "Sb 5s": 0.051, "Sb 5p": 0.18, "Te 5s": 0.019, "Te 5p": 0.2}}, "ground_state": {"method": "r²SCAN+rVV10", "program": "our DFT code", "energy_above_hull_meV_per_atom": 100, "magnetic_order": "none"}, "notes_on_the_results": {"notes": ["Part of Bi 6p lies far down, among the s bands, which pull its lower mark down to −8.5 eV, and can pull its centre too, which comes out at −3.70 eV, so neither is given as a value.", "Part of Sb 5p lies far down, among the s bands, which pull its lower mark down to −7.5 eV, so that isn't given as a value.", "Within 1.5 eV of the Fermi level the density of states, per eV and atom and averaged over about 0.1 eV, is highest (0.83) at −1.40 eV. Within 1.5 eV of the Fermi level it is lowest (0.18) at −0.40 eV.", "The remaining notes are on the crystal's structure and ground state.", "Spin–orbit coupling takes the ground state's density of states at the Fermi level from 0.25 to 0.42 per eV per atom."]}, "run_times": {"this_property": ["Our DFT code, r²SCAN+rVV10 single point with density of states (7 atoms, 320 k-points, 2,560-point k-mesh for the density of states): 49 s on 16 vCPUs (AMD EPYC)."]}}